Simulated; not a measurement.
{"formula": "Zn2TeSe", "space_group": "P3m1", "property": "Raman spectrum", "method": {"name": "harmonic modes at Γ, from force constants by displacements in r²SCAN+rVV10, and Born charges and Raman tensors by perturbation theory in r²SCAN, with Placzek's formula for a powder's areas at 532 nm and 300 K, off resonance", "program": "The DFT code, with our own scripts for the modes, their symmetries and their areas", "known_error": "In our tests on 40 insulators, half of 110 measured Raman lines were met within 1.4%, and nine in ten within 7%; the line of largest area was the one that is measured strongest in 8 of 10 crystals (whose spectra we took from memory), and no efficiency was set against a measured one."}, "notes": ["Strongest means of largest area. Widths aren't calculated, and a narrow line may stand taller.", "Only a few kinds of bond are examined in naming a mode's motion, so it may also stretch others.", "Stability away from Γ wasn't calculated.", "The values leave out spin–orbit coupling.", "The remaining notes are on the crystal's structure and ground state.", "Without spin–orbit coupling, a narrow gap in r²SCAN+rVV10 of a compound of Sb, Te, Hg or Tl can be too wide as well as too narrow.", "With spin–orbit coupling a gap in r²SCAN+rVV10 is usually too narrow, so it needn't be nearer the real one than the gap without."], "caution": "Some of these results are doubtful; see the notes after them.", "structure": {"cell": {"a": 4.139, "c": 6.809}, "sites": [["Zn", "1a", 0, 0, 0], ["Zn", "1b", "1/3", "2/3", 0.4679], ["Te", "1a", 0, 0, 0.613], ["Se", "1b", "1/3", "2/3", 0.1092]], "relaxed_in": "r²SCAN+rVV10", "starting_structure": "a calculated one from the Alexandria database"}, "values": {"lines_allowed_by_symmetry": 6, "strongest_line_cm-1": 157, "strongest_line_percent_of_area": 55, "strongest_line_efficiency_1e-9_per_cm_per_sr": 140, "total_efficiency_1e-9_per_cm_per_sr": 260, "lines": [{"frequency_cm-1": 46, "symmetry": "E", "area_percent_of_strongest": null, "kinetic_energy_and_motion": "Zn 46%, Se 27%, Te 27%"}, {"frequency_cm-1": 157, "symmetry": "A1", "area_percent_of_strongest": 100, "kinetic_energy_and_motion": "Zn 42%, Se 32%, Te 27%"}, {"frequency_cm-1": 180, "symmetry": "A1", "area_percent_of_strongest": 44, "kinetic_energy_and_motion": "Zn 64%, Te 36%; stretches Zn–Te"}, {"frequency_cm-1": 183, "symmetry": "E", "area_percent_of_strongest": 26, "kinetic_energy_and_motion": "Zn 50%, Se 47%; stretches Zn–Se"}, {"frequency_cm-1": 194, "symmetry": "E", "area_percent_of_strongest": 6, "kinetic_energy_and_motion": "Zn 65%, Te 33%; stretches Zn–Te"}, {"frequency_cm-1": 214, "symmetry": "A1", "area_percent_of_strongest": 7, "kinetic_energy_and_motion": "Zn 55%, Se 45%; stretches Zn–Se"}], "optical_modes_by_where_symmetry_allows_them": {"Raman and infrared": "3A1 + 3E"}, "mean_electronic_permittivity": 7.07}, "ground_state": {"method": "r²SCAN+rVV10", "program": "dft", "energy_above_hull_meV_per_atom": 36, "magnetic_order": "none"}, "notes_on_the_results": {"notes": ["Its lines under 50 cm⁻¹ aren't counted among the strongest, in the shares or in the efficiencies. They lie close to the laser's own line, and their areas go nearly as the inverse square of an unsure frequency. As calculated, and in percent of the strongest line above 50 cm⁻¹, the area is 7 at 46 cm⁻¹.", "In the vibration at 157 cm⁻¹, with the largest move of an atom taken as 0.1 Å, the first-order changes of length include 0.00 to +0.05 Å for Zn–Se (2.44 to 2.50 Å long, and changing most at 2.50) and −0.07 to −0.01 Å for Zn–Te (2.59 to 2.63 Å long, and changing most at 2.59).", "With a least direct gap of only 1.00 eV in r²SCAN+rVV10, the Raman strengths are rough, and in our test a gap of 1.2 eV gave ZnO the wrong strongest line. They grow fast as a gap narrows, so any error in the gap shows in them, and a laser of 2.33 eV that is near the real gap, or above it, gives other strengths, by resonance.", "Polar modes are given at their transverse frequencies, with only the Raman area that is scattered within about 15 cm⁻¹ of those. Their longitudinal and oblique waves scatter at other frequencies, up to 239 cm⁻¹, and are left out of the lines, the total and the shares.", "The remaining notes are on the crystal's structure and ground state.", "Another structure of this formula, one from Alexandria in space group I-42d, lies 22 meV per atom below the crystal."]}, "run_times": {"this_property": ["r²SCAN+rVV10 finite-difference Γ-point phonons with their ground state (4 atoms, 288 k-points): 19 s on 16 vCPUs (AMD EPYC).", "r²SCAN DFPT permittivity and Born charges with their ground state (4 atoms, 288 k-points, 972-point k-mesh for the density and further k-points of its own for the field's response): 58 s on 4 vCPUs (AMD EPYC).", "r²SCAN DFPT Raman tensors and χ⁽²⁾ with their ground state (4 atoms, 144 k-points, 1,352-point k-mesh for the density and further k-points of its own for the field's response): 4.6 min on 16 vCPUs (AMD EPYC).", "Together these used 83 vCPU-minutes."]}}